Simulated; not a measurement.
{"formula": "Ba5Ca7", "space_group": "Pmm2", "property": "relaxed structure and formation energy", "method": {"name": "r²SCAN", "program": "dft", "known_error": "On alloys and other crystals with few anions or none in our tests, it missed measured formation enthalpies by 0.05 eV per atom and volumes by 1.5% on average."}, "notes": ["A learned potential took the relaxation's first steps, and DFT finished it. No distortion of lower symmetry was looked for, except any that an order of spins or orbitals brings, so the crystal may be unstable against one.", "The hull is built from a list of measured and predicted phases of these elements, in the same method. Most of those were relaxed by a learned potential and then loosely by DFT, which in a few left the potential's cell as it was.", "The states at the Fermi level are averaged over about 0.1 eV.", "A label such as Ba1 counts that element's sites, in the structure's order.", "The formation energy is relative to bcc Ba and fcc Ca.", "Our list of phases has no other structure of this formula, so none was compared."], "caution": "Some of these results are doubtful; see the notes after them.", "values": {"formation_energy_eV_per_atom": 0.022, "energy_above_hull_meV_per_atom": 22, "cohesive_energy_eV_per_atom": 2.04, "band_gap_eV": 0.0, "states_at_fermi_level_per_eV_per_atom": 0.89, "unenhanced_sommerfeld_coefficient_mJ_per_K2_per_mol_of_atoms": 2.1, "density_g_per_cm3": 2.54, "volume_Å3_per_atom": 52.73, "magnetic_order": "ferrimagnetic", "kind_of_order_is_decided_in_this_method": false, "net_moment_μB_per_formula_unit": 0.12, "dimensions_of_bonding": 3, "is_polar": true, "nearest_neighbours_Å": {"Ca–Ca": 3.94, "Ba–Ba": 4.09, "Ba–Ca": 4.1}, "neighbours": {"Ba1": "6 Ca (4 at 4.10 and 2 at 4.28 Å) and 6 Ba (2 at 4.19 and 4 at 4.37 Å) [cuboctahedron]", "Ba2": "5 Ba (1 at 4.09, 2 at 4.19 and 2 at 4.30 Å) and 7 Ca at 4.15 to 4.46 Å [cuboctahedron]", "Ba3": "7 Ba at 4.19 to 4.37 Å and 5 Ca (1 at 4.20, 2 at 4.36 and 2 at 4.40 Å) [cuboctahedron]", "Ca1 and Ca3": "6 Ca at 4.08 to 4.19 Å and 6 Ba at 4.20 to 4.46 Å [cuboctahedron]", "Ca2": "8 Ca (4 at 3.94, 2 at 4.14 and 2 at 4.19 Å) and 4 Ba at 4.25 Å [cuboctahedron]", "Ca4": "9 Ca at 3.94 to 4.19 Å and 3 Ba (1 at 4.28 and 2 at 4.36 Å) [cuboctahedron]", "Ca5": "8 Ca at 4.08 to 4.33 Å and 4 Ba (2 at 4.10 and 2 at 4.15 Å) [cuboctahedron]"}, "lowest_mixture_of_other_formulas": [{"formula": "Ca", "share_of_atoms": 0.583}, {"formula": "Ba", "share_of_atoms": 0.417}], "energy_above_that_mixture_meV_per_atom": 22}, "structure": {"cell": {"a": 4.194, "b": 12.616, "c": 11.959}, "sites": [["Ba", "1a", 0, 0, 0], ["Ba", "2g", 0, 0.3378, 0.4751], ["Ba", "2h", 0.5, 0.168, 0.7328], ["Ca", "1a", 0, 0, 0.4617], ["Ca", "1d", 0.5, 0.5, 0.218], ["Ca", "1d", 0.5, 0.5, 0.7563], ["Ca", "2g", 0, 0.3394, 0.9961], ["Ca", "2h", 0.5, 0.1717, 0.2321]], "relaxed_in": "r²SCAN", "before_relaxation": {"source": "a calculated one from the Alexandria database", "space_group": "Pmm2", "cell": {"a": 4.182, "b": 12.585, "c": 11.45}, "sites": [["Ba", "1a", 0, 0, 0], ["Ba", "2g", 0, 0.3378, 0.4725], ["Ba", "2h", 0.5, 0.1699, 0.7315], ["Ca", "1a", 0, 0, 0.4549], ["Ca", "1d", 0.5, 0.5, 0.2128], ["Ca", "1d", 0.5, 0.5, 0.7538], ["Ca", "2g", 0, 0.3394, 0.9923], ["Ca", "2h", 0.5, 0.173, 0.2291]]}}, "notes_on_the_results": {"notes": ["Its moments are too faint for the states to be ranked, so the kind of order isn't decided.", "The relaxed crystal is itself among the listed phases, one from Alexandria.", "DFT often gives a metal weak moments that the real one lacks, so this one's may not be real."]}, "run_times": {"relaxation_and_ground_state": ["The learned potential PET-MAD, first guess at the structure, which DFT may not use (12 atoms): 17 s on 4 vCPUs (AMD EPYC).", "r²SCAN single point, 6 runs (12 atoms): from 15 s (48 k-points, light settings) to 9.8 min (48 k-points, spin-polarised, light settings) on 4 vCPUs (AMD EPYC), summing to 39 min.", "r²SCAN single point, 4 runs (spin-polarised, light settings): from 86 s (12 atoms, 48 k-points) to 3.2 min (24 atoms, 24 k-points) on 16 vCPUs, summing to 10 min.", "r²SCAN relaxation, with its SCF unconverged, 3 runs (12 atoms, spin-polarised): from 2.4 min (84 k-points) to 14 min (144 k-points, 3 steps) on 16 vCPUs (AMD EPYC), summing to 28 min.", "r²SCAN relaxation, 3 runs (12 atoms, spin-polarised): from 15 min (144 k-points, 2 steps) to 24 min (84 k-points, 8 steps) on 16 vCPUs (AMD EPYC), summing to 61 min.", "r²SCAN single point with band energies (12 atoms, 144 k-points, bands at 94 k-points, spin-polarised): 20 min on 16 vCPUs (Intel Xeon).", "Together these used 35 vCPU-hours."]}}